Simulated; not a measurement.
{"fragment": "Ru(CH2CCH2)", "formula": "RuC3H4", "face": "Ru(0001)", "about": "Part of a network of reactions for the thermal atomic layer deposition of Ru on itself. The slab was cut from the crystal at rev-vdW-DF2's lattice (a = 2.711, c = 4.276 Å), and is 6.4 Å thick, with its lowest 50% of atoms held. In rev-vdW-DF2's tests of this slab with Cl, CO and an adatom, a finer k-mesh than the energies' moved an energy of adsorption by up to 0.01 eV (0.5%), a wider cell (where the site was the same) by 0.01 eV (0.6%), and more held layers by 0.07 eV (3.3%), where the percentages are of those energies' mean size.", "method": "Plane-wave PAW DFT. rev-vdW-DF2 made the structures and vibrations, from starts that learned potentials proposed, and r²SCAN+rVV10, optB88-vdW and RPBE are single points on those structures. optB88-vdW is close kin to rev-vdW-DF2, so their agreement shows little, and RPBE has no dispersion, so it binds large fragments too weakly. A star marks what is adsorbed. Each fragment is alone in its cell on a clean face, where a film that grows is crowded and rough. Energies are electronic, with no zero-point energy unless they say so. The slab is Ru64, with its lowest 32 atoms held, in a cell of 1.02 nm² by 25 Å, with a dipole correction. Its k-mesh is 2×2 shifted for structures and 3×3 shifted for energies, which are extrapolated from a Gaussian smearing of 0.2 eV. Each energy had a search for lower electronic states. rev-vdW-DF2's also tested for a magnet, and the other methods have spin only where it found one. Free molecules and solids were relaxed in rev-vdW-DF2 too, in cells and meshes of their own, and each method has one cutoff for them and the slab. Atoms count as bonded within 1.22 times the sum of their covalent radii plus 0.1 Å, and hollows of different stacking aren't told apart. Wavenumbers are with the slab held still, so by the reduced mass the stretch of a bond to one of its atoms is too low, by up to about half where that atom is much the lighter.", "search": "The learned potential PET-MAD relaxed 112 starts, which were made by docking it at random sites. It then tried 64 changes to the lowest. Another learned potential relaxed 144 more starts. DFT relaxed 5 of the proposed structures.", "known_errors": ["Against 9 binding energies of H, O and small molecules on Ru, Rh and Ir, derived from measurements, the mean absolute error was 0.33 eV (29% of the mean size) in rev-vdW-DF2, 0.49 (43%) in r²SCAN+rVV10, 0.33 (29%) in optB88-vdW and 0.29 (25%) in RPBE. In rev-vdW-DF2, all of them were too strong. RPBE's error is mostly that of NH₃ and two alkanes, which it binds too weakly or not at all. In rev-vdW-DF2, 7 differences between them of over 0.2 eV (0.61 on average) were 25% off, and 100% had the right sign. So rev-vdW-DF2 missed our pass mark (0.2 eV and 25%, with differences under 50% off and 85% right in sign). Trends between faces are barely tested. No measured case had a halogen, a precursor or a large ligand, or was on Mo or a compound.", "In all 26 whole reactions that were checked against tabulated enthalpies (of metal halides, carbonyls and RuO₄), all four methods put the way from the gaseous precursor to the film too far uphill, by a mean 1.6 to 1.9 eV a molecule (47% to 57% of the mean size). Their spread doesn't show this error, and how it's shared among the steps is unknown.", "A random 75 early fragments were searched again, about three times as hard and from another seed. In rev-vdW-DF2 that found a state over 0.1 eV lower (3% of a mean formation energy) in 6 of them, by at most 0.8 eV. The larger ones among them had had about 50 to 65 starts on PET-MAD, where later ones have 112."], "formation_energy_eV": {"reaction": "Ru(solid) + 3 CH4(g) → Ru(CH2CCH2)* + 4 H2(g)", "rev-vdW-DF2": 3.52, "r²SCAN+rVV10": 3.72, "optB88-vdW": 3.58, "RPBE": 4.71, "range": "1.19 eV, 31% of their mean size (0.20 eV without RPBE)", "signs": "agree"}, "in_rev-vdW-DF2": {"bonded": "Ru to 3 Ru; C to 1 Ru (×2); C to 2 Ru", "bonds_to_the_slab_Å": {"Ru1–Ru(s)": [2.35, 2.46, 2.63], "C2–Ru(s)": [2.2], "C5–Ru(s)": [2.24], "C6–Ru(s)": [2.18, 2.39]}, "own_bonds_Å": {"C2–H3": 1.09, "C2–H4": 1.1, "Ru1–C5": 2.03, "C2–C5": 1.44, "C5–C6": 1.46, "C6–H7": 1.15, "C6–H8": 1.1}, "bader_charge_e": -0.41, "bader_charges_e": {"Ru1": 0.14, "C2": -0.16, "H3": 0.03, "H4": 0.03, "C5": -0.26, "C6": -0.25, "H7": 0.0, "H8": 0.06}, "work_function_eV": {"clean": 5.3, "with_it": 4.53}, "d_band_centre_of_the_bonded_atoms_when_clean_eV": -1.46, "largest_move_of_a_slab_atom_Å": 0.16, "wavenumbers_cm-1": "104 112 138 186 232 266 334 369 449 519 652 679 850 900 950 997 1100 1210 1349 1399 2443 2959 3014 3041", "poses_and_their_eV_above_it_on_the_structures_mesh": [["Ru to 3 Ru; C to 1 Ru (×2); C to 2 Ru", 0.0], ["Ru to 3 Ru; C to 2 Ru; C to 1 Ru (×2)", 0.02], ["Ru to 3 Ru; C to 2 Ru (×2); C to 1 Ru", 0.2], ["Ru to 3 Ru; C to 2 Ru; H to 1 Ru; C to 1 Ru", 0.3], ["Ru to 3 Ru; C to 1 Ru; C to 3 Ru; H to 1 Ru", 0.43]], "structure_Å": "Ru1 0.00 0.00 1.87; C2 -2.69 1.23 2.23; H3 -2.08 2.09 2.54; H4 -3.66 1.18 2.75; C5 -2.02 -0.03 2.03; C6 -2.79 -1.27 1.90; H7 -3.93 -1.10 2.02; H8 -2.52 -2.15 2.49; Ru(s) -1.60 -1.08 0.09; Ru(s) -0.15 1.46 0.05; Ru(s) 1.24 -1.10 0.06; Ru(s) -2.90 1.34 0.05; Ru(s) -4.26 -1.07 0.02"}, "run_times": ["a search for a fragment's poses with the learned potential PET-MAD (72 atoms): 683 s on 16 vCPUs (Intel Xeon).", "relaxations with a learned potential, and not DFT (72 atoms): 33 s on one shared H100.", "rev-vdW-DF2 relaxation of a slab, 6 runs (64 to 72 atoms): 29 to 712 s each on 16 vCPUs (AMD EPYC, Intel Xeon).", "rev-vdW-DF2 single point on a slab, with a search for lower electronic states, 3 runs (64 to 72 atoms): 18 to 319 s each on 16 vCPUs (AMD EPYC).", "r²SCAN+rVV10 single point on a slab, with a search for lower electronic states, 2 runs (64 to 72 atoms): 115 to 451 s each on 16 vCPUs (AMD EPYC, Intel Xeon).", "optB88-vdW single point on a slab, with a search for lower electronic states, 2 runs (64 to 72 atoms): 35 to 68 s each on 16 vCPUs (AMD EPYC).", "RPBE single point on a slab, with a search for lower electronic states, 2 runs (64 to 72 atoms): 31 to 57 s each on 16 vCPUs (AMD EPYC).", "rev-vdW-DF2 force constants of an adsorbate by finite differences in the DFT code, 2 runs (72 atoms): 350 to 467 s each on 16 vCPUs (AMD EPYC)."]}